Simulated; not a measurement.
{"formula": "Fe3In2S2", "space_group": "R-3m", "property": "band gap", "method": {"name": "HSE06, without phonons or spin–orbit coupling", "program": "dft", "known_error": "In our tests HSE06 left no gap in two magnets that are measured to have one of about 1 eV or more."}, "notes": ["The calculation keeps the crystal's symmetry, so it could miss a gap that needs orbitals or charges to order, or atoms to pair.", "The remaining notes are on the crystal's structure and ground state.", "r²SCAN can give a metal moments that are too large, or that the real one lacks, and can choose the wrong order.", "r²SCAN puts the magnetic metals Cr, Fe and Co too low in energy beside many of their compounds, so this crystal's energy above the hull may be too high."], "caution": "Some of these results are doubtful; see the notes after them.", "values": {"band_gap_eV": 0.0}, "structure": {"cell": {"a": 5.392, "c": 14.25}, "sites": [["Fe", "9d", 0.5, 0, 0.5], ["In", "3a", 0, 0, 0], ["In", "3b", 0, 0, 0.5], ["S", "6c", 0, 0, 0.2799]], "relaxed_in": "r²SCAN", "starting_structure": "a calculated one from the Alexandria database"}, "ground_state": {"method": "r²SCAN", "program": "dft", "energy_above_hull_meV_per_atom": 145, "band_gap_eV": 0.0, "magnetic_order": "ferromagnetic"}, "notes_on_the_results": {"notes": ["It isn't counted as a half-metal in HSE06: the minority spin has a gap of 0.06 eV, but the Fermi level lies at or beyond its upper edge.", "HSE06's state is the lower of two that were found with the d or f orbitals filled differently, by 24 meV per atom."]}, "run_times": {"this_property": ["HSE06 single point with band energies (7 atoms, 5×5×5 k-mesh, bands at 12 k-points, spin-polarised): 4.0 min on 16 vCPUs (Intel Xeon).", "PBEsol+U single point, 3 runs (7 atoms, 25 k-points, spin-polarised): 5 to 23 s each on 4 vCPUs (AMD EPYC), summing to 34 s.", "PBEsol+U search for the lowest filling of the orbitals (7 atoms, 25 k-points, spin-polarised, light settings): 73 s on 4 vCPUs (AMD EPYC).", "PBEsol+U single point (7 atoms, 25 k-points, spin-polarised): 8 s on 4 vCPUs (AMD EPYC).", "HSE06 single point with band energies (7 atoms, 5×5×5 k-mesh, bands at 12 k-points, spin-polarised): 82 s on 16 vCPUs (AMD EPYC).", "Together these used 94 vCPU-minutes."]}}